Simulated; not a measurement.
{"formula": "BiSn3Se6", "space_group": "P2_1/m", "property": "band gap", "method": {"name": "HSE06, without phonons or spin–orbit coupling, but for the values that name the coupling", "program": "dft", "known_error": "In our tests HSE06 closed several narrow gaps, of up to 0.3 eV, and an optical one of 0.75 eV. A zero can also be false where the real crystal has a lower symmetry."}, "notes": ["The calculation keeps the crystal's symmetry, so it could miss a gap that needs orbitals or charges to order, or atoms to pair."], "values": {"band_gap_eV": 0.0, "band_gap_with_spin_orbit_eV": 0.0}, "structure": {"cell": {"a": 10.384, "b": 3.969, "c": 13.64, "beta": 100.86}, "sites": [["Bi", "2e", 0.1706, 0.25, 0.4569], ["Sn", "2e", 0.3543, 0.25, 0.9277], ["Sn", "2e", 0.5832, 0.25, 0.6834], ["Sn", "2e", 0.9368, 0.25, 0.2083], ["Se", "2e", 0.0423, 0.25, 0.6337], ["Se", "2e", 0.0961, 0.25, 0.9338], ["Se", "2e", 0.2319, 0.25, 0.2569], ["Se", "2e", 0.6145, 0.25, 0.9292], ["Se", "2e", 0.6379, 0.25, 0.4868], ["Se", "2e", 0.6747, 0.25, 0.2128]], "relaxed_in": "r²SCAN+rVV10", "starting_structure": "a calculated one from the Alexandria database"}, "ground_state": {"method": "r²SCAN+rVV10", "program": "dft", "energy_above_hull_meV_per_atom": 42, "band_gap_eV": 0.0, "band_gap_with_spin_orbit_eV": 0.0, "magnetic_order": "none"}, "notes_on_the_results": {"notes": ["When HSE06 is made self-consistent with spin–orbit coupling, there is still no gap."]}, "run_times": {"this_property": ["HSE06 single point with band energies (20 atoms, 30 k-points, bands at 9 k-points): 38 s on 32 vCPUs (AMD EPYC).", "r²SCAN+SOC single point with band energies (20 atoms, 60 k-points, with a search for the band edges over many further k-points): 83 s on 16 vCPUs (AMD EPYC).", "HSE06+SOC single point with band energies (20 atoms, 30 k-points, bands at 2 k-points): 20 min on 8 vCPUs (AMD EPYC).", "r²SCAN single point (20 atoms, 18 k-points): 26 s on 4 vCPUs (Intel Xeon).", "r²SCAN single point (20 atoms, 160 k-points): 21 s on 16 vCPUs (AMD EPYC).", "r²SCAN single point with band energies (20 atoms, 84 k-points, bands at 138 k-points): 44 s on 16 vCPUs (AMD EPYC).", "Together these used 3.7 vCPU-hours."]}}